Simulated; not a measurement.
{"formula": "La2MnPd3Sb4", "space_group": "P-4m2", "property": "Mössbauer parameters", "of": {"nucleus": "121Sb"}, "method": {"name": "r²SCAN", "program": "dft", "known_error": "In our tests its isomer shifts missed 16 measured ones by 0.5 mm/s on average, and its quadrupole couplings missed 83 measured ones of various elements, three of them Sb's, by 10% in the median."}, "notes": ["The parameters are for atoms at rest. Velocities are for the γ ray of 37.13 keV. The coupling is eQVzz, for the ground level's tabulated quadrupole moment Q of −543 mb (Stone, IAEA, INDC(NDS)-0833, 2021). A site's number counts its element's sites in the structure's order.", "The hyperfine field rests on the calculated magnetic order, leaves out its orbital and dipolar parts, and isn't given as a value. At Sb in Pd₂MnSb it was 15% too large (Phys. Rev. C 13, OSTI 7362589).", "The isomer shift is against InSb, from the density at the nucleus by a straight line that is fitted to the measured shifts of 16 sites. In our tests that line put InSb itself at +0.47 mm/s, and not at zero. How well it ranks similar crystals hasn't been tested.", "Spin–orbit coupling is left out, which can move the gradients at and beside Sb. In our tests it moved some heavy elements' by next to nothing, and Bi's in Bi₂Se₃ by over half.", "The gradients are those of the magnetic state, whose order, uneven filling of the orbitals or slight distortion can give a site a gradient or an asymmetry that the structure's symmetry forbids.", "The remaining notes are on the crystal's structure and ground state.", "r²SCAN can give a metal moments that are too large, or that the real one lacks, and can choose the wrong order."], "values": {"sites": {"Sb1": {"isomer_shift_mm_per_s": -0.62, "quadrupole_coupling_mm_per_s": 9.58, "Vzz_1e21_V_per_m2": -21.8, "asymmetry": 0, "Vzz_axis": "along c", "contact_hyperfine_field_T": null}, "Sb2": {"isomer_shift_mm_per_s": -0.81, "quadrupole_coupling_mm_per_s": 10.24, "Vzz_1e21_V_per_m2": -23.4, "asymmetry": 0, "Vzz_axis": "along c", "contact_hyperfine_field_T": null}, "Sb3": {"isomer_shift_mm_per_s": 2.19, "quadrupole_coupling_mm_per_s": 1.84, "Vzz_1e21_V_per_m2": -4.2, "asymmetry": 0.08, "Vzz_axis": "at right angles to c", "contact_hyperfine_field_T": null}}, "mean_isomer_shift_mm_per_s": 0.74}, "structure": {"cell": {"a": 4.538, "c": 11.269}, "sites": [["La", "2g", 0, 0.5, 0.2489], ["Mn", "1a", 0, 0, 0], ["Pd", "1b", 0.5, 0.5, 0], ["Pd", "2g", 0, 0.5, 0.6325], ["Sb", "1c", 0.5, 0.5, 0.5], ["Sb", "1d", 0, 0, 0.5], ["Sb", "2g", 0, 0.5, 0.8648]], "relaxed_in": "r²SCAN", "starting_structure": "a calculated one from the Alexandria database"}, "ground_state": {"method": "r²SCAN", "program": "dft", "energy_above_hull_meV_per_atom": 48, "magnetic_order": "antiferromagnetic"}, "notes_on_the_results": {"notes": ["At Sb1 the calculation gives a contact hyperfine field of zero.", "At Sb2 the calculation gives a contact hyperfine field of size 0.6 T.", "At Sb3 the calculation gives a contact hyperfine field of zero.", "By Löwdin's projections, Sb1's valence shell holds 1.65 s and 3.43 p electrons, of which the p orbital along the axis of Vzz holds 1.31 electrons, and the two across it 1.06 each on average; Sb2's valence shell holds 1.65 s and 3.41 p electrons, of which the p orbital along the axis of Vzz holds 1.32 electrons, and the two across it 1.05 each on average; Sb3's valence shell holds 1.55 s and 3.92 p electrons, of which the p orbital along the axis of Vzz holds 1.34 electrons, and the two across it 1.29 each on average. These counts move charge from anions to cations, so they compare only between sites with like neighbours, and to about 0.03 electron. In our tests such counts followed large changes of a gradient, but not always those of about 10%. In a few test crystals an s electron was worth about −19 mm/s of shift, and a p electron +1."]}, "run_times": {"this_property": ["r²SCAN single point with electric field gradients, 2 runs (20 atoms, spin-polarised): 44 s (192 k-points) and 66 s (392 k-points) on 16 vCPUs (AMD EPYC).", "r²SCAN single point (20 atoms, 192 k-points, spin-polarised): 63 s on 16 vCPUs (AMD EPYC).", "Together these used 46 vCPU-minutes."]}}